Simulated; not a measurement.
{"formula": "Y3PtAg2In3", "space_group": "P-62m", "property": "optical response and colour of a metal", "method": {"name": "r²SCAN", "program": "dft", "known_error": "In our tests on 21 metals, its reflectance near 633 nm missed the measured one by 4 percentage points in the median, but by 19 to 28 in copper, TiN and AuAl₂, and in an earlier test by 38 in VN."}, "notes": ["The spectrum is that of independent particles, without local fields or spin–orbit coupling. The free electrons' damping isn't calculated, but taken as 0.1 eV. The transitions between bands are smeared by 0.1 eV, and their lifetimes, which would smooth peaks and dips, are left out.", "A reflectance is a flat surface's at normal incidence, and the colour is that of its mirror reflection in daylight. They and ε are means over polarisations. The film is free-standing and has that mean ε, and the sunlight is AM1.5G. The sphere is far smaller than the wavelength, and a value for a range is a mean over photon energy. The dip is the lowest clear local minimum from 390 to 750 nm, and its place is only rough.", "r²SCAN puts the filled d bands of Ag too high, so any transitions from them begin too low, in a true metal by some tenths of an eV.", "The lowest plasmon is taken as the first energy at which ε₁ rises through zero with an ε₂ under 2, or under 5 if that zero is sharp. The strongest peak of energy loss can lie far higher. Over 8 eV ε₁ often grazes zero, so the plasmon can be many eV wide, and another zero could have counted. Its energy hasn't been tested against measurement."], "values": {"unscreened_plasma_energy_of_free_electrons_eV": 3.59, "least_unscreened_plasma_energy_over_polarisations_eV": 2.6, "polarisation_of_plasmon_and_onset": "along c", "lowest_plasmon_eV": 12.45, "interband_onset_eV": null, "reflectance_percent": {"450 nm": 47, "550 nm": 48, "633 nm": 54, "650 nm": 55}, "permittivity_at_633_nm": {"ε1": -1.6, "ε2": 19}, "dip_in_reflectance": {"wavelength_nm": 420, "reflectance_percent": 39}, "interband_ε2": {"0.5 eV": 31, "0.75 eV": 41, "1 eV": 27, "1.25 eV": 21, "1.5 eV": 21, "2 eV": 18, "3 eV": 10, "5 eV": 7.6}, "plasmonic_quality_−ε1/ε2_at_633_nm": 0.09, "colour_CIELAB": {"L*": 76, "a*": 2, "b*": 4, "C*": 4}, "sunlight_absorbed_by_an_opaque_piece_percent": 45, "daylight_through_a_10_nm_film_percent": 28, "width_of_hyperbolic_range_eV": 0.0, "absorption_of_a_small_sphere_in_water_um2_per_um3": {"400 to 700 nm": 18, "700 to 1350 nm": 6.0}, "mean_interband_ε2_from_800_to_2500_nm": 28}, "structure": {"cell": {"a": 7.69, "c": 3.992}, "sites": [["Y", "3f", 0.3974, 0, 0], ["Pt", "1a", 0, 0, 0], ["Ag", "2d", "1/3", "2/3", 0.5], ["In", "3g", 0.7439, 0, 0.5]], "relaxed_in": "r²SCAN", "starting_structure": "a calculated one from the Open Quantum Materials Database"}, "ground_state": {"method": "r²SCAN", "program": "dft", "energy_above_hull_meV_per_atom": 28, "magnetic_order": "none"}, "notes_on_the_results": {"notes": ["The free electrons' plasma energy is 3.59 eV (2.6 across c and 5.0 along c). The plasmon is given for light polarised along c, where the crystal conducts best. That polarisation's ε₁ first rises through zero at 1.70 eV, but with an ε₂ of 18 that is too damped to count as a plasmon. The lowest zero that is sharp, or has little loss, is the plasmon at 12.45 eV.", "Up to 8 eV, the mean ε₂ of the transitions between bands has a local peak of 15 at 3.2 eV. For light polarised along c, the ε₂ of the transitions between bands is already over 1 at 0.3 eV, the lowest energy that is looked at, so no onset is given. A clear window, in which it stays under 1 just above the plasmon, is looked for only where the plasmon lies under 5 eV.", "Between 0.5 and 5 eV, a small sphere of it in water absorbs with its most prominent peak at 2.84 eV, where its cross-section for each volume is 27 μm² per μm³ and ε is −0.57 + 10i for the polarisation that absorbs most. By 5 eV that cross-section has risen further, to 69. The sphere's plasmon needs ε₁ near −3.5 and a small ε₂.", "From 1.10 eV to 1.70 eV, ε₁ is negative for one polarisation and positive for another, and that is the widest of several such stretches. But to count as hyperbolic it has to be larger in size than ε₂ in both, and no such range is 0.05 eV wide. Within that stretch it comes nearest at 1.31 eV, where ε is 3.3 + 20i across c and −3.3 + 20i along c."]}, "run_times": {"this_property": ["r²SCAN single point with independent-particle optics (9 atoms, 396 k-points, 144 bands, k·p interpolation between the k-points): 2.0 min on 4 vCPUs (AMD EPYC)."]}}